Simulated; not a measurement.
{"formula": "AlVAsO6", "space_group": "P4_2nm", "property": "phonon spectrum", "method": {"name": "harmonic phonons by finite displacements in r²SCAN+U", "program": "The DFT code for the forces and phonopy 4.13 for the interpolation, with our own scripts for the force constants and sums", "known_error": "In our tests of r²SCAN on magnetic insulators, mostly with a U, the highest optical frequency at Γ, without any longitudinal shift, was typically 1% from the measured one and at worst 35% (17 crystals), and the entropy, which lacks the spins' part, up to 22% too low (4)."}, "notes": ["The force constants are from frozen waves at 6 distinct wavevectors, on a superlattice that is at least 8 Å across.", "The LO–TO splitting is from Born charges and ε∞ found by perturbation theory with PBEsol+U, on the crystal as relaxed in PBEsol+U, with a U of 2.4 eV on V, so the longitudinal modes and the highest frequency are less sure than the rest.", "On a superlattice under 10 Å across the displacements may be off by 5% or more, since it has few of the long waves on which they rest.", "The sums over the modes are given whether or not the crystal survives to each temperature, and leave out anharmonicity, thermal expansion and the spins' part.", "An instability between the calculated wavevectors could be missed, as could a weak one to a uniform strain.", "The Debye temperature is that of a Debye spectrum with the same mean frequency, and can lie far from the usual one, which rests on the sound waves.", "The dispersion's lines are in the reciprocal axes of the conventional cell, and run from Γ up to the wave that doubles the primitive cell. A point with * is interpolated, which is least sure for the lowest branches, and can make a real mode imaginary. At ζ = 0 the longitudinal modes have their shift for that direction. On a superlattice under 10 Å across, a low mode with * can be off by half or more, as one was in our test of HfVGe.", "The remaining notes are on the crystal's structure and ground state.", "r²SCAN+U can choose the wrong magnetic order, or give one to a crystal that really has none.", "A U can give moments to a compound with one d electron that really has none, as it does the metal SrVO₃, and VO₂, whose ions really pair."], "values": {"has_imaginary_modes": false, "highest_frequency_cm-1": 844, "optical_frequencies_at_gamma_cm-1": [155, 155, 174, 228, 228, 235, 252, 295, 295, 324, 333, 333, 344, 352, 352, 364, 364, 395, 395, 404, 414, 416, 439, 439, 439, 472, 497, 497, 497, 502, 526, 526, 559, 559, 584, 584, 586, 608, 625, 636, 636, 652, 654, 665, 665, 705, 743, 765, 773, 807, 839], "frequencies_at_zone_boundary_cm-1": {"Z": [101, 101, 108, 108, 190, 190, 206, 206, 245, 245, 274, 274, 326, 326, 326, 326, 354, 354, 369, 369, 374, 374, 418, 418, 431, 431, 473, 473, 491, 491, 502, 502, 516, 516, 560, 560, 584, 584, 598, 598, 640, 640, 640, 640, 660, 660, 675, 675, 749, 749, 785, 785, 829, 829], "M": [139, 139, 174, 174, 189, 189, 230, 230, 256, 256, 288, 288, 344, 344, 345, 345, 351, 351, 380, 380, 395, 395, 401, 401, 423, 423, 461, 461, 463, 463, 484, 484, 514, 514, 534, 534, 553, 553, 577, 577, 599, 599, 608, 608, 636, 636, 684, 684, 759, 759, 795, 795, 828, 828], "A": [148, 148, 160, 160, 220, 220, 246, 252, 289, 289, 299, 299, 317, 326, 335, 335, 341, 345, 349, 353, 353, 356, 374, 384, 432, 432, 466, 466, 483, 502, 509, 509, 513, 530, 530, 531, 542, 563, 567, 579, 579, 584, 625, 625, 637, 637, 677, 677, 754, 758, 796, 798, 824, 831], "X": [165, 165, 206, 206, 230, 230, 231, 231, 247, 247, 271, 271, 314, 314, 324, 324, 335, 335, 371, 371, 384, 384, 405, 405, 438, 438, 461, 461, 474, 474, 485, 485, 516, 516, 555, 555, 566, 566, 580, 580, 601, 601, 650, 650, 676, 676, 709, 709, 747, 747, 786, 786, 841, 841], "R": [174, 174, 210, 210, 227, 227, 237, 237, 258, 258, 275, 275, 308, 308, 328, 328, 349, 349, 354, 354, 372, 372, 390, 390, 415, 415, 454, 454, 491, 491, 506, 506, 521, 521, 540, 540, 570, 570, 588, 588, 604, 604, 651, 651, 682, 682, 695, 695, 743, 743, 806, 806, 825, 825]}, "dispersion_cm-1": {"(ζ, 0, 0)": {"ζ = 0": [0, 0, 0, 155, 158, 174, 228, 228, 235, 252, 295, 324, 333, 333, 344, 348, 352, 361, 364, 378, 395, 404, 414, 416, 428, 439, 439, 472, 475, 497, 497, 502, 514, 526, 547, 559, 577, 584, 586, 588, 608, 625, 636, 640, 652, 654, 665, 705, 743, 765, 773, 807, 818, 839], "ζ = 1/4*": [100, 126, 155, 170, 176, 211, 214, 232, 237, 257, 297, 297, 312, 321, 330, 343, 345, 356, 371, 383, 391, 400, 404, 410, 435, 442, 447, 471, 475, 483, 495, 496, 506, 528, 549, 561, 563, 572, 572, 591, 602, 609, 645, 653, 655, 668, 680, 729, 743, 757, 766, 803, 829, 842], "ζ = 1/2": [165, 165, 206, 206, 230, 230, 231, 231, 247, 247, 271, 271, 314, 314, 324, 324, 335, 335, 371, 371, 384, 384, 405, 405, 438, 438, 461, 461, 474, 474, 485, 485, 516, 516, 555, 555, 566, 566, 580, 580, 601, 601, 650, 650, 676, 676, 709, 709, 747, 747, 786, 786, 841, 841]}, "(ζ, ζ, 0)": {"ζ = 0": [0, 0, 0, 155, 158, 174, 228, 228, 235, 252, 295, 324, 333, 333, 344, 348, 352, 361, 364, 378, 395, 404, 414, 416, 428, 439, 439, 472, 475, 497, 497, 502, 514, 526, 547, 559, 577, 584, 586, 588, 608, 625, 636, 640, 652, 654, 665, 705, 743, 765, 773, 807, 818, 839], "ζ = 1/4*": [108, 133, 171, 188, 222, 224, 226, 233, 250, 255, 262, 296, 301, 330, 330, 346, 352, 358, 361, 368, 374, 391, 414, 429, 435, 441, 443, 454, 477, 480, 489, 496, 503, 534, 537, 540, 553, 568, 588, 591, 598, 621, 632, 633, 651, 671, 674, 709, 734, 770, 776, 798, 836, 844], "ζ = 1/2": [139, 139, 174, 174, 189, 189, 230, 230, 256, 256, 288, 288, 344, 344, 345, 345, 351, 351, 380, 380, 395, 395, 401, 401, 423, 423, 461, 461, 463, 463, 484, 484, 514, 514, 534, 534, 553, 553, 577, 577, 599, 599, 608, 608, 636, 636, 684, 684, 759, 759, 795, 795, 828, 828]}, "(0, 0, ζ)": {"ζ = 0": [0, 0, 0, 155, 155, 174, 228, 228, 235, 252, 295, 295, 324, 333, 333, 344, 352, 352, 364, 364, 395, 395, 404, 414, 416, 439, 439, 472, 473, 497, 497, 502, 526, 526, 559, 559, 584, 584, 586, 607, 624, 636, 636, 652, 654, 665, 665, 705, 743, 754, 765, 784, 811, 839], "ζ = 1/4*": [55, 55, 99, 141, 141, 183, 235, 235, 235, 242, 286, 286, 308, 329, 329, 342, 351, 351, 369, 369, 379, 403, 404, 404, 436, 436, 438, 479, 483, 498, 498, 499, 523, 523, 559, 559, 585, 585, 590, 605, 628, 638, 638, 650, 658, 663, 663, 694, 742, 755, 777, 783, 818, 837], "ζ = 1/2": [101, 101, 108, 108, 190, 190, 206, 206, 245, 245, 274, 274, 326, 326, 326, 326, 354, 354, 369, 369, 374, 374, 418, 418, 431, 431, 473, 473, 491, 491, 502, 502, 516, 516, 560, 560, 584, 584, 598, 598, 640, 640, 640, 640, 660, 660, 675, 675, 749, 749, 785, 785, 829, 829]}}, "density_of_states": {"bin_width_cm-1": 50, "percent_of_modes": [0, 0, 2, 5, 8, 7, 8, 11, 7, 9, 8, 10, 7, 6, 3, 5, 5]}, "mean_frequency_cm-1": 463, "mean_frequency_by_element_cm-1": {"Al": 409, "V": 335, "As": 304, "O": 520}, "debye_temperature_of_the_mean_frequency_K": 888, "widest_gap_cm-1": 0, "zero_point_energy_meV_per_atom": 86.1, "vibrational_free_energy_meV_per_atom": {"50 K": 86, "100 K": 86, "200 K": 82, "298 K": 72, "600 K": 10, "1000 K": -125}, "vibrational_entropy_J_per_K_mol_atoms": {"50 K": 0.2, "100 K": 1.5, "200 K": 6.7, "298 K": 12.3, "600 K": 26.2, "1000 K": 38.0}, "isochoric_heat_capacity_J_per_K_mol_atoms": {"50 K": 0.7, "100 K": 3.9, "200 K": 11.6, "298 K": 16.6, "600 K": 22.3, "1000 K": 23.9}, "isochoric_specific_heat_at_298_K_J_per_g_K": 0.601, "mean_on_site_force_constant_N_per_m": {"Al": 297, "V": 412, "As": 514, "O": 284}, "rms_displacement_along_one_axis_at_298_K_Å": {"Al": 0.056, "V": 0.052, "As": 0.048, "O": 0.061}, "rms_displacement_along_one_axis_at_0_K_Å": {"Al": 0.042, "V": 0.035, "As": 0.031, "O": 0.049}, "rms_displacement_by_axis_at_298_K_Å": {"Al": {"c": 0.051, "perpendicular to c": 0.058}, "V": {"c": 0.047, "perpendicular to c": 0.054}, "As": {"c": 0.045, "perpendicular to c": 0.049}, "O": {"c": 0.056, "perpendicular to c": 0.063}}}, "structure": {"cell": {"a": 4.384, "c": 8.632}, "sites": [["Al", "2a", 0, 0, 0], ["V", "2a", 0, 0, 0.3319], ["As", "2a", 0, 0, 0.665], ["O", "4c", 0.1916, 0.1916, 0.8274], ["O", "4c", 0.1938, 0.1938, 0.5048], ["O", "4c", 0.2029, 0.2029, 0.1622]], "relaxed_in": "r²SCAN+U (U = 1 eV on V)", "starting_structure": "a calculated one from the Alexandria database"}, "ground_state": {"method": "r²SCAN+U", "program": "dft", "energy_above_hull_meV_per_atom": 0, "magnetic_order": "antiferromagnetic"}, "notes_on_the_results": {"notes": ["The optical frequencies at Γ are without the shift of the longitudinal modes, which takes none above the highest.", "The zone's boundary is listed only where a wave doubles the cell. The softest mode there has 37% of its kinetic energy on As, 29% on O and 25% on V, and moves the atoms mostly perpendicular to c.", "The spectrum has no gap wider than 6 cm⁻¹.", "The forces are those of its calculated antiferromagnetic order at 0 K."]}, "run_times": {"this_property": ["r²SCAN+U single point (18 atoms, 128 k-points, spin-polarised): 43 s on 4 vCPUs (AMD EPYC).", "r²SCAN+U single point, 73 runs (spin-polarised): from 16 s (18 atoms, 128 k-points) to 57 s (36 atoms, 64 k-points) on 16 vCPUs (AMD EPYC), summing to 44 min.", "PBEsol+U single point, 5 runs (18 atoms, spin-polarised): from 9 s (36 k-points, light settings) to 34 s (216 k-points) on 4 vCPUs (AMD EPYC), summing to 79 s.", "PBEsol+U search for the lowest filling of the orbitals, 2 runs (18 atoms, 18 k-points, spin-polarised, light settings): 10 to 17 s each on 4 vCPUs (AMD EPYC).", "PBEsol+U relaxation (18 atoms, 64 k-points, spin-polarised, 5 steps): 11 s on 16 vCPUs (AMD EPYC).", "PBEsol+U single point with band energies, 3 runs (18 atoms, 216 k-points, spin-polarised): from 14 s (bands at 26 k-points) to 20 s (bands at 88 k-points) on 16 vCPUs (AMD EPYC), summing to 50 s.", "PBEsol+U DFPT permittivity and Born charges with their ground state (18 atoms, 100 k-points, further k-points of its own for the field's response, spin-polarised): 59 s on 16 vCPUs (AMD EPYC).", "phonopy, phonon spectrum and thermal properties from given force constants (18 atoms): 3 s on 4 vCPUs (AMD EPYC).", "phonopy, phonon density of states from given force constants (18 atoms): 2 s on 4 vCPUs (AMD EPYC).", "phonopy, phonon dispersion from given force constants (18 atoms): 2 s on 4 vCPUs (AMD EPYC).", "Together these used 12 vCPU-hours."]}}